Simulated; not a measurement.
{"formula": "CuMn2Br5", "space_group": "Cm", "property": "refractive index and optical absorption", "method": {"name": "r²SCAN+U+rVV10 by independent particles, moved to HSE06's gap, without excitons, local fields, phonons or spin–orbit coupling", "program": "dft", "known_error": "We have no test on magnets, and in our tests on 54 other crystals with direct gaps over 1.2 eV, it missed the refractive index measured below the gap by 3% on average."}, "notes": ["In a magnet one shift for all transitions is crude, and those within an ion's own shell, which colour many such crystals, are missing.", "The onsets share the error of HSE06's gap. In our tests on 44 magnetic insulators of 3d metals, HSE06 missed the measured gap, mostly an edge of absorption, by 0.7 eV on average, and was usually too wide.", "The remaining notes are on the crystal's structure and ground state.", "r²SCAN binds monovalent Cu in halides too weakly against divalent Cu and the metal, by 0.3 to 0.5 eV for each Cu atom in our tests against measurement. So it makes the real CuCl, CuBr and CuI unstable, and halides with less Cu too stable.", "In our tests on five chlorides and bromides, the gap in r²SCAN with a U was up to 1.5 eV too narrow.", "r²SCAN+U+rVV10 can choose the wrong magnetic order, or give one to a crystal that really has none."], "caution": "The crystal's structure or ground state is in some doubt; see the notes after the results.", "values": {"refractive_index_at_long_wavelengths": 1.82, "electronic_permittivity": 3.32, "refractive_index_at_589_nm": 1.87, "refractive_index_at_589_nm_by_polarisation": {"at 7° from a": 1.81, "nearly perpendicular to the ab plane": 1.89, "along b": 1.91}, "birefringence_at_long_wavelengths": 0.099, "birefringence_at_589_nm": 0.106, "abbe_number": 24, "onset_of_direct_absorption_at_1_per_μm_eV": 3.98, "onset_above_band_gap_eV": 0.44, "onset_of_direct_absorption_at_10_per_μm_eV": 4.14, "direct_absorption_at_589_nm_per_μm": 0, "efficiency_of_an_ideal_solar_cell_0.5_μm_thick_by_direct_absorption_percent": 0.1}, "structure": {"cell": {"a": 10.858, "b": 7.769, "c": 6.546, "beta": 114.7}, "sites": [["Cu", "2a", 0, 0, 0], ["Mn", "4b", 0.1792, 0.2176, 0.492], ["Br", "2a", 0.0498, 0, 0.6255], ["Br", "2a", 0.3575, 0, 0.5029], ["Br", "2a", 0.7345, 0, 0.7186], ["Br", "4b", 0.0322, 0.2855, 0.0932]], "relaxed_in": "r²SCAN+U+rVV10 (U = 1.7 eV on Mn)", "starting_structure": "a calculated one from the Alexandria database"}, "ground_state": {"method": "r²SCAN+U+rVV10", "program": "dft", "energy_above_hull_meV_per_atom": 148, "magnetic_order": "antiferromagnetic"}, "notes_on_the_results": {"notes": ["Every transition is moved up by 1.23 eV, which makes the least direct gap 3.83 eV, as in HSE06. The band gap in HSE06 is 3.54 eV, and without phonons nothing is absorbed between the two.", "The transition across r²SCAN+U+rVV10's least direct gap is weak: its Kane energy 2|p|²/m is 0.21 eV, as a mean over polarisations. The first transition at that point whose mean Kane energy is 1 eV or more lies 1.59 eV higher.", "Some polarisation reaches 1 per μm at 3.87 eV, and at 4.06 eV all of them do, a spread of 0.20 eV. The first polarisation lies at 50° from c and the last along a, 66° apart.", "Up to 11 eV, the mean ε₂, smoothed by 0.1 eV, has peaks of 1.5 at 4.4 eV, 3.6 at 7.0 eV and 4.4 at 9.8 eV.", "The remaining notes are on the crystal's structure and ground state.", "The crystal's relaxation moved far from the starting structure."]}, "run_times": {"this_property": ["HSE06 single point with band energies (16 atoms, 18 k-points, bands at 8 k-points, spin-polarised): 57 s on 16 vCPUs (AMD EPYC).", "r²SCAN+U+rVV10 single point with independent-particle optics (16 atoms, 80 k-points, 40-point k-mesh for the optics, 192 bands, k·p interpolation between the k-points, spin-polarised): 60 s on 16 vCPUs (AMD EPYC).", "r²SCAN+U+rVV10 single point with independent-particle optics (16 atoms, 80 k-points, 1 k-point for the optics, 57 empty bands, spin-polarised): 40 s on 16 vCPUs (AMD EPYC).", "Together these used 42 vCPU-minutes."]}}